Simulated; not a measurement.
{"formula": "Cu2MgSiS4", "space_group": "Pmn2_1", "property": "vacancy", "of": {"defect": "Si vacancy", "ends_as": "Cu on Si's site beside a vacancy of Cu", "charge": 0}, "method": {"name": "r²SCAN supercell, relaxed in a fixed cell", "program": "dft", "known_error": "In 25 pure metals the vacancy's energy was 0.3 eV from the measured one on average and up to 1.1 eV off, and five vacancies other than O's in compounds with a gap were 0.2 to 1.1 eV too low; no alloy or metallic compound was checked, and of magnetic compounds only two oxides, whose O vacancies were 0.3 and 0.9 eV too high."}, "notes": ["It is in a supercell of 64 atoms that repeats every 11.7 Å.", "In the compound the chemical potential of Si is at most its element's, and wherever it is lower, the vacancy costs less by as much.", "Only the neutral defect was calculated, though in a crystal with a gap a charged one may cost less.", "The remaining notes are on the crystal's structure and ground state.", "r²SCAN puts Cu's and Ag's filled d levels too high, so such a compound's gap is typically 0.6 to 1.1 eV too narrow, and can close."], "caution": "Some of these results are doubtful; see the notes after them.", "structure": {"cell": {"a": 7.543, "b": 6.406, "c": 6.17}, "sites": [["Cu", "4b", 0.2479, 0.1766, 0], ["Mg", "2a", 0, 0.3439, 0.4897], ["Si", "2a", 0, 0.678, 0.9919], ["S", "2a", 0, 0.3587, 0.889], ["S", "2a", 0, 0.6953, 0.3389], ["S", "4b", 0.2284, 0.8379, 0.8691]], "relaxed_in": "r²SCAN", "starting_structure": "a measured one from the Crystallography Open Database"}, "values": {"formation_energy_with_its_atom_put_in_its_element_eV": 3.67, "the_same_with_no_atom_moved_eV": 5.32, "element_as": "Si (space group Fd-3m)", "change_of_net_moment_muB": null}, "ground_state": {"method": "r²SCAN", "program": "dft", "energy_above_hull_meV_per_atom": 2, "magnetic_order": "none"}, "notes_on_the_results": {"notes": ["Relaxing moves the nearest atoms: 4 S by 0.09 Å outwards on average. One Cu atom moves into the empty site and leaves its own, so the defect is an antisite beside a vacancy of Cu. The distances that shorten by 0.4 Å or more, to under 3.6 Å, are 1 Cu–S from 5.61 to 2.24 Å, 1 Cu–S from 4.17 to 2.25 Å and 1 Cu–S from 4.27 to 2.25 Å.", "It has a moment of 2.44 μB. This cell's electrons don't divide between the spins in whole numbers, as a lone defect's would, so its moment is unsure. The crystal's gap in r²SCAN is 2.22 eV, and the vacancy leaves 4.0 empty states about 0.2 eV above the valence band.", "A learned potential (PET-OMat) gave DFT its first guess. It also pushed the atoms around this vacancy to look for other minima, and the lowest that it reached in that way led DFT to a higher form. Six further starting structures for DFT had a new bond or two between the vacancy's anions. Those gave no clearly lower form. The potential also relaxed nearby atoms of other elements into the empty site. Only its lowest result was a further starting structure for DFT, with one Cu moved in from 3.7 Å away. That led to the lowest form. No run began with a new bond between the anions around the site that the Cu left, which might lower the form with the moved Cu. A form with the site still empty could persist behind a barrier, which wasn't calculated. Such a search can miss a still lower form. Also relaxed: the same site from its first guess, 1.16 eV higher (its largest move is Mg's 0.20 Å); the same site from a pushed guess, 1.48 eV higher (its largest move is S's 0.82 Å and its shortest new contact is S–S at 2.17 Å); the same site from a starting structure with bonded anions, 1.54 eV higher (its largest move is Mg's 1.09 Å and its shortest new contact is S–S at 2.21 Å); the same site from a starting structure with bonded anions, 2.12 eV higher. Part of that comparison is only on the relaxation's coarser k-points."]}, "run_times": {"this_property": ["The learned potential PET-OMat, relaxations of a supercell with a vacancy (63 atoms, 1 defect position): 30 s on 16 vCPUs (AMD EPYC).", "r²SCAN relaxation in a fixed cell, 16 runs (63 atoms, 8 k-points): from 22 s (5 steps) to 3.6 min (spin-polarised, 6 steps) on 16 vCPUs, summing to 18 min.", "r²SCAN relaxation in a fixed cell, 2 runs (8 k-points, 5 steps): 3.7 min (64 atoms) and 8.2 min (63 atoms) on 4 vCPUs (Intel Xeon).", "r²SCAN single point, 32 runs (63 atoms, spin-polarised): from 27 s to 82 s (both of those: 8 k-points) on 16 vCPUs (AMD EPYC), summing to 26 min.", "r²SCAN single point, 11 runs: from 12 s (16 atoms, 32 k-points) to 12 min (63 atoms, 8 k-points, spin-polarised) on 4 vCPUs, summing to 53 min.", "Together these used 16 vCPU-hours.", "Its runs, timed or not, include those on the perfect crystal, but not any shared ones behind its element's energy.", "Besides those, the learned potential PET-OMat, relaxations with an atom of another element moved into the empty site: 3 min on 16 vCPUs (Intel Xeon), for 64 vacancies at once."]}}